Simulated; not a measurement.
{"formula": "Fr2PuI6", "space_group": "Fm-3m", "property": "electric field gradients and quadrupole couplings", "method": {"name": "r²SCAN+U (U = 1 eV on Pu)", "program": "dft", "known_error": "In our tests on 74 crystals, none a known magnet or with a U, 83 quadrupole couplings lay typically 10% from the measured ones, but small ones can be far off, and in four salts with nearly degenerate d orbitals Fe's Mössbauer splittings were mostly 1.6 to 3 times too large."}, "notes": ["The gradients are for atoms at rest. Vzz is the tensor's principal value of largest size. A coupling is the size of eQVzz/h, for the isotope's tabulated quadrupole moment Q (Stone, IAEA, INDC(NDS)-0833, 2021).", "Spin–orbit coupling is left out, which can move the gradients at and beside Pu and I. In our tests it moved some heavy elements' by next to nothing, and Bi's in Bi₂Se₃ by over half.", "We haven't compared a gradient at Fr with measurement, so the known error doesn't cover it.", "The gradients are those of the magnetic state, whose order, uneven filling of the orbitals or slight distortion can give a site a gradient or an asymmetry that the structure's symmetry forbids. Where it makes a site's atoms differ, the largest is given. An NQR line leaves out the hyperfine field of that order, which would split it.", "The remaining notes are on the crystal's structure and ground state.", "Nearly all the compounds of Fr from which the hull is built are copies of like elements' compounds, so a missing competing phase is likelier than usual.", "r²SCAN+U can choose the wrong magnetic order, or give one to a crystal that really has none."], "caution": "The crystal's structure or ground state is in some doubt; see the notes after the results.", "values": {"sites": {"Fr": {"Vzz_1e21_V_per_m2": 1.21, "asymmetry": 0.0}, "Pu": {"Vzz_1e21_V_per_m2": null}, "I": {"Vzz_1e21_V_per_m2": 16.2, "asymmetry": 0.11, "Vzz_axis": "at 12° to its shortest bond (to Pu)", "isotope": "127I", "quadrupole_coupling_size_MHz": 270, "highest_NQR_line_MHz": 80.9}}}, "structure": {"cell": {"a": 12.089}, "sites": [["Fr", "8c", 0.25, 0.25, 0.25], ["Pu", "4a", 0, 0, 0], ["I", "24e", 0.2484, 0, 0]], "relaxed_in": "r²SCAN+U (U = 1 eV on Pu)", "starting_structure": "a guess, made by putting other elements into another crystal's structure, with its cell estimated from like compounds, by learned potentials and a fit to DFT's volumes"}, "ground_state": {"method": "r²SCAN+U", "program": "dft", "energy_above_hull_meV_per_atom": 0, "magnetic_order": "antiferromagnetic"}, "notes_on_the_results": {"notes": ["In 10²¹ V/m², Vzz comes out as −19.5 (asymmetry 0.00) at Pu. That isn't given as a value, since the f shell may be partly filled, and this calculation can't be relied on for which of its orbitals are filled.", "Among the atoms of I, Vzz lies along 3 different directions.", "By Löwdin's projections, I's p orbital along the axis of Vzz holds 1.68 electrons, and the two across it 1.83 each on average. These counts move charge from anions to cations, so they compare only between sites with like neighbours, and to about 0.03 electron. In our tests an imbalance of under 0.2 electron followed the gradient poorly.", "The remaining notes are on the crystal's structure and ground state.", "The ground state's moments on plutonium are the spins alone, without the orbital moments that spin–orbit coupling brings. The real moments on plutonium, and their order, may be quite different, or they may vanish.", "An order of the f orbitals strains the crystal by up to 1.3% and shifts atoms by up to 0.02 Å, which is averaged out in the structure that is given.", "The electrons with a U may settle in several states, and this is the lowest that a search found in this cell. An order of f orbitals can distort a crystal far more here than it really does.", "The ground state's band edges weren't searched for again with spin–orbit coupling, so its gap with that may be too wide."]}, "run_times": {"this_property": ["r²SCAN+U single point with electric field gradients (18 atoms, 64 k-points, spin-polarised): 90 s on 16 vCPUs (Intel Xeon).", "r²SCAN+U single point (18 atoms, 64 k-points, spin-polarised): 1.8 min on 16 vCPUs (Intel Xeon).", "Together these used 53 vCPU-minutes."]}}